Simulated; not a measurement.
{"formula": "La3In", "space_group": "Pm-3m", "property": "magnetic moments under pressure", "method": {"name": "r²SCAN, from cells of slightly less and more volume with the shape and atoms relaxed, at 0 K", "program": "dft", "known_error": "In our tests of r²SCAN on three strongly magnetic metals, the net moment's fall with pressure was within 12% of the measured one in two of them, but three times too small in YFe₂, and in 29 crystals whose d ln m/d ln V was 1 or more, another meta-GGA found no magnetic order in half, and typically differed by a factor of two in the rest."}, "notes": ["The remaining notes are on the crystal's structure and ground state.", "A real form can lie above another if it is made at high pressure or temperature. DFT can also misrank two forms, as r²SCAN puts rutile above anatase, and hcp Co above bcc."], "caution": "The crystal's structure or ground state is in some doubt; see the notes after the results.", "structure": {"cell": {"a": 5.081}, "sites": [["La", "3c", 0, 0.5, 0.5], ["In", "1a", 0, 0, 0]], "relaxed_in": "r²SCAN", "starting_structure": "a measured one from the Crystallography Open Database"}, "values": {"log_moment_slope_with_log_volume": 8.07, "hydrostatic_bulk_modulus_GPa": 36.3}, "ground_state": {"method": "r²SCAN", "program": "dft", "energy_above_hull_meV_per_atom": 6, "magnetic_order": "ferromagnetic", "kind_of_order_is_decided_in_this_method": false}, "notes_on_the_results": {"notes": ["With 2% less and more volume (steps of 0.02 in ln V), and the shape and atoms relaxed, in the same magnetic order, the pressure changes by +0.76 and −0.70 GPa, which is a bulk modulus of 36.3 GPa.", "The integral of the spin density's size, which is 0.26 μB per atom, changes by −17.37% when squeezed and by +14.93% when stretched, so d ln m/d ln V is 8.07. The net moment changes by −0.158 and +0.132 μB per formula unit.", "The remaining notes are on the crystal's structure and ground state.", "The crystal lies 6 meV per atom above another structure of this formula, one built by analogy with a form of Pr₃In, in space group P6_3/mmc.", "The magnetic order is undecided, since the lowest states are too close to rank with confidence. DFT often gives a metal weak moments that the real one lacks, so this one's may not be real."]}, "run_times": {"this_property": ["r²SCAN relaxation in a fixed cell, 3 runs (4 atoms, 13×13×13 k-mesh, spin-polarised, 1 step): 12 to 19 s each on 16 vCPUs, summing to 44 s."]}}